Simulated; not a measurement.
{"formula": "La2MgPtO6", "space_group": "R-3", "property": "elastic stiffness", "method": {"name": "r²SCAN, from the stresses under strains of about 1% with the atoms relaxed, at 0 K", "program": "dft", "known_error": "In our tests of r²SCAN on semiconductors and insulators without moments, the bulk modulus was typically 6% from the measured one (167 crystals), and the shear modulus 4%, mostly too high (57)."}, "notes": ["The constants are the independent ones, in Voigt's notation, with x along a and y in the plane of a and b.", "The first three moduli are a polycrystal's, as Hill's means of Reuss's and Voigt's bounds, and they give the sound speeds and the Debye temperature. The hydrostatic bulk modulus is a single crystal's, in the limit of zero pressure. The minimum conductivity is Cahill's estimate of what vibrations alone would carry in the same solid fully disordered, at high temperature, and isn't the crystal's.", "An elastically stable crystal can still have unstable vibrations.", "The values leave out spin–orbit coupling.", "The remaining notes are on the crystal's structure and ground state.", "In our tests on compounds of Rh, Ir, Pd, Pt or Au with oxygen or a halogen, the gap in r²SCAN was typically 30 to 50% narrower than HSE06's, which may itself be too wide."], "structure": {"cell": {"a": 5.666, "c": 13.361}, "sites": [["La", "6c", 0, 0, 0.2508], ["Mg", "3a", 0, 0, 0], ["Pt", "3b", 0, 0, 0.5], ["O", "18f", 0.0028, 0.4247, 0.2496]], "relaxed_in": "r²SCAN", "starting_structure": "a calculated one from the Alexandria database"}, "values": {"bulk_modulus_GPa": 163, "shear_modulus_GPa": 72.6, "young_modulus_GPa": 190, "poisson_ratio": 0.31, "elastically_stable": true, "elastic_constants_GPa": {"C11": 273, "C12": 126, "C13": 118, "C33": 214, "C44": 83.9, "C14": -13.0, "C15": 14.1}, "density_g_per_cm3": 7.95, "hydrostatic_bulk_modulus_GPa": 162, "bulk_modulus_bounds_GPa": [162, 165], "shear_modulus_bounds_GPa": [70.2, 75.0], "universal_anisotropy_index": 0.36, "bulk_over_shear_modulus": 2.25, "young_moduli_along_x_y_z_GPa": [183, 183, 145], "linear_compressibilities_along_x_y_z_per_TPa": [1.67, 1.67, 2.83], "longitudinal_sound_speed_km_per_s": 5.72, "transverse_sound_speed_km_per_s": 3.02, "mean_sound_speed_km_per_s": 3.38, "debye_temperature_K": 435, "minimum_lattice_thermal_conductivity_W_per_m_K": 1.2}, "ground_state": {"method": "r²SCAN", "program": "dft", "energy_above_hull_meV_per_atom": 8, "magnetic_order": "none"}, "notes_on_the_results": {"notes": ["The remaining notes are on the crystal's structure and ground state.", "The crystal lies 8 meV per atom above another structure of this formula, one built by analogy with a form of Pr₂MgPtO₆, in space group P2_1/c."]}, "run_times": {"this_property": ["r²SCAN relaxation in a fixed cell for the elastic constants, 5 runs (10 atoms, 162 k-points): from 8 s (3 steps) to 26 s (8 steps) on 16 vCPUs (AMD EPYC), summing to 75 s."]}}